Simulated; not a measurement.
{"formula": "Nb12SnSb3", "space_group": "Pmmm", "property": "electric field gradients and quadrupole couplings", "method": {"name": "r²SCAN", "program": "dft", "known_error": "In our tests on 74 crystals, 83 quadrupole couplings of various elements lay typically 10% from the measured ones, and within 25% four times in five, though small ones can be far off."}, "notes": ["The gradients are for atoms at rest. Vzz is the tensor's principal value of largest size. A coupling is the size of eQVzz/h, for the isotope's tabulated quadrupole moment Q (Stone, IAEA, INDC(NDS)-0833, 2021). A site's number counts its element's sites in the structure's order.", "Spin–orbit coupling is left out, which can move the gradients at and beside Sn and Sb. In our tests it moved some heavy elements' by next to nothing, and Bi's in Bi₂Se₃ by over half."], "caution": "Some of these results are doubtful; see the notes after them.", "structure": {"cell": {"a": 5.287, "b": 5.287, "c": 10.575}, "sites": [["Nb", "2m", 0, 0.2478, 0], ["Nb", "2n", 0, 0.2491, 0.5], ["Nb", "2s", 0.5, 0, 0.1259], ["Nb", "2s", 0.5, 0, 0.3746], ["Nb", "4x", 0.2487, 0.5, 0.2512], ["Sn", "1f", 0.5, 0.5, 0], ["Sb", "1h", 0.5, 0.5, 0.5], ["Sb", "2q", 0, 0, 0.2497]], "relaxed_in": "r²SCAN", "starting_structure": "a guess, made by putting other elements into another crystal's structure, and relaxing or resizing it with learned potentials"}, "values": {"sites": {"Nb1": {"Vzz_1e21_V_per_m2": 3.43, "asymmetry": 0.71, "isotope": "93Nb", "quadrupole_coupling_size_MHz": 26.6, "highest_NQR_line_MHz": 4.24}, "Nb2": {"Vzz_1e21_V_per_m2": 2.12, "asymmetry": 0.26, "isotope": "93Nb", "quadrupole_coupling_size_MHz": 16.4, "highest_NQR_line_MHz": 2.72}, "Nb3": {"Vzz_1e21_V_per_m2": 3.26, "asymmetry": 0.64, "isotope": "93Nb", "quadrupole_coupling_size_MHz": 25.2, "highest_NQR_line_MHz": 4.06}, "Nb4": {"Vzz_1e21_V_per_m2": 2.2, "asymmetry": 0.12, "isotope": "93Nb", "quadrupole_coupling_size_MHz": 17.0, "highest_NQR_line_MHz": 2.83}, "Nb5": {"Vzz_1e21_V_per_m2": 2.85, "asymmetry": 0.34, "isotope": "93Nb", "quadrupole_coupling_size_MHz": 22.1, "highest_NQR_line_MHz": 3.65}, "Sn": {"Vzz_1e21_V_per_m2": 0.68, "asymmetry": 0.51}, "Sb1": {"Vzz_1e21_V_per_m2": -0.73, "asymmetry": 0.5, "Vzz_axis": "along c", "isotope": "121Sb", "quadrupole_coupling_size_MHz": 9.58, "highest_NQR_line_MHz": 2.75}, "Sb2": {"Vzz_1e21_V_per_m2": 0.02}}}, "ground_state": {"method": "r²SCAN", "program": "dft", "energy_above_hull_meV_per_atom": 0, "magnetic_order": "none"}, "notes_on_the_results": {"notes": ["At Sb2, a coarser mesh of k-points changes the gradient by 32%.", "By Löwdin's projections, Sb1's p orbital along the axis of Vzz holds 1.16 electrons, and the two across it 1.16 each on average; Sb2's p orbital along the axis of Vzz holds 1.16 electrons, and the two across it 1.16 each on average. These counts move charge from anions to cations, so they compare only between sites with like neighbours, and to about 0.03 electron. In our tests an imbalance of under 0.2 electron followed the gradient poorly.", "At Nb1, Nb2, Nb3, Nb4, Nb5 and Sn, a coarser mesh of k-points may change the gradient by up to a quarter, or by 0.04 × 10²¹ V/m² where it is small.", "At Sb2 the asymmetry comes out as 0.34, with Vzz along c, and 121Sb's coupling and highest NQR line as 0.262 and 0.077 MHz. Only Vzz is given as a value, and it shows only that the gradient is near zero, since in a metal so small a one may be mostly the k-mesh's noise."]}, "run_times": {"this_property": ["r²SCAN single point with electric field gradients, 2 runs (16 atoms): 13 s (294 k-points) and 24 s (648 k-points) on 16 vCPUs (AMD EPYC).", "r²SCAN single point (16 atoms, 294 k-points): 22 s on 16 vCPUs (AMD EPYC).", "Together these used 16 vCPU-minutes."]}}